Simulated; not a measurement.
{"formula": "K3ReTeO8", "space_group": "R3m", "property": "spin–orbit splittings at the band edges", "method": {"name": "r²SCAN with spin–orbit coupling", "program": "dft", "known_error": "In our tests on 11 semiconductors with no atom heavier than tellurium, r²SCAN's split-off energies were typically 5% under the measured ones (in Carrier and Wei, arXiv:cond-mat/0403409), while its gaps are usually too narrow, and its spin splittings have had only one test against measurement (Sakano et al., arXiv:1205.3005)."}, "notes": ["The bands, and so the gap, were made self-consistent with spin–orbit coupling, with no atom moved.", "Coordinates of k are in the reciprocal axes of the conventional cell.", "The remaining notes are on the crystal's structure and ground state.", "The gap in r²SCAN is typically 20 to 30% too narrow, by our tests."], "structure": {"cell": {"a": 6.074, "c": 21.297}, "sites": [["K", "3a", 0, 0, 0], ["K", "3a", 0, 0, 0.1884], ["K", "3a", 0, 0, 0.3922], ["Re", "3a", 0, 0, 0.5975], ["Te", "3a", 0, 0, 0.7897], ["O", "3a", 0, 0, 0.5165], ["O", "3a", 0, 0, 0.8754], ["O", "9b", 0.1623, 0.8377, 0.7602], ["O", "9b", 0.1781, 0.8219, 0.2911]], "relaxed_in": "r²SCAN", "starting_structure": "a calculated one, made by putting other elements into a structure from the Materials Project or the Crystallography Open Database and relaxing it with the learned potential PET-OMat"}, "values": {"r²SCAN_gap_without_the_coupling_eV": 3.65, "r²SCAN_gap_with_the_coupling_eV": 3.62, "valence_top_at": "Γ", "conduction_bottom_at": "near k = (0.25, 0.06, 1.32)", "valence_spin_splitting_meV": 0, "valence_spin_splitting_coefficient_α_eV_Å": "under 0.05", "conduction_spin_splitting_meV": 35}, "ground_state": {"method": "r²SCAN", "program": "dft", "energy_above_hull_meV_per_atom": 21, "magnetic_order": "none"}, "notes_on_the_results": {"notes": ["Without the coupling, the valence edge at Γ has three levels within 208 meV. With it, the second pair of levels there lies 201 meV lower than the first, and the third 215 meV lower. The closest fit to one threefold level has a split-off energy of 20 meV. That doesn't count as a value, since unrelated levels can fit so small an energy by chance.", "Without the coupling, the conduction edge isn't a threefold level that lies clear of the other bands, so it gets no split-off energy.", "Spins at the valence edge: the band's two branches lie within 1 meV of each other. Near Γ they have no splitting that is linear in k, or one with a coefficient under 0.05 eV Å.", "Spins at the conduction edge: the band's two branches lie 35 meV apart. The edge is a valley away from the k-points at which time reversal makes them meet, so it has no linear coefficient. Of such points the band comes nearest to the edge at the zone-boundary point k = (0, 0.5, 1), 24 meV higher, near which its branches part by 2αk, with α of 0.16 eV Å along [1 0 0], 0.07 roughly along [1 2 0], and next to nothing at right angles to both."]}, "run_times": {"this_property": ["r²SCAN+SOC single point with band energies (13 atoms, 50 k-points, with a search for the band edges over many further k-points): 27 s on 16 vCPUs (Intel Xeon)."]}}